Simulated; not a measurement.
{"formula": "La8GaAl2", "space_group": "C2/m", "property": "optical response and colour of a metal", "method": {"name": "r²SCAN", "program": "dft", "known_error": "In our tests on 21 metals, its reflectance near 633 nm missed the measured one by 4 percentage points in the median, but by 19 to 28 in copper, TiN and AuAl₂, and in an earlier test by 38 in VN."}, "notes": ["The spectrum is that of independent particles, without local fields or spin–orbit coupling. The free electrons' damping isn't calculated, but taken as 0.1 eV. The transitions between bands are smeared by 0.1 eV, and their lifetimes, which would smooth peaks and dips, are left out.", "A reflectance is a flat surface's at normal incidence, and the colour is that of its mirror reflection in daylight. They and ε are means over polarisations. The film is free-standing and has that mean ε, and the sunlight is AM1.5G. The sphere is far smaller than the wavelength, and a value for a range is a mean over photon energy.", "r²SCAN misplaces the f levels of La, so the transitions from or to them are unreliable.", "The lowest plasmon is taken as the first energy at which ε₁ rises through zero with an ε₂ under 2, or under 5 if that zero is sharp. The strongest peak of energy loss can lie far higher. Over 8 eV ε₁ often grazes zero, so the plasmon can be many eV wide, and another zero could have counted. Its energy hasn't been tested against measurement."], "values": {"unscreened_plasma_energy_of_free_electrons_eV": 2.11, "least_unscreened_plasma_energy_over_polarisations_eV": 2.01, "polarisation_of_plasmon_and_onset": "in the direction in which the crystal conducts best", "lowest_plasmon_eV": 11.47, "interband_onset_eV": null, "reflectance_percent": {"450 nm": 66, "550 nm": 64, "633 nm": 64, "650 nm": 64}, "permittivity_at_633_nm": {"ε1": -8.2, "ε2": 26}, "interband_ε2": {"0.5 eV": 92, "0.75 eV": 58, "1 eV": 45, "1.25 eV": 39, "1.5 eV": 34, "2 eV": 25, "3 eV": 11, "5 eV": 4.9}, "plasmonic_quality_−ε1/ε2_at_633_nm": 0.32, "colour_CIELAB": {"L*": 84, "a*": 1, "b*": -1, "C*": 2}, "sunlight_absorbed_by_an_opaque_piece_percent": 35, "daylight_through_a_10_nm_film_percent": 18, "width_of_hyperbolic_range_eV": 0.0, "absorption_of_a_small_sphere_in_water_um2_per_um3": {"400 to 700 nm": 14, "700 to 1350 nm": 4.0}, "mean_interband_ε2_from_800_to_2500_nm": 50}, "structure": {"cell": {"a": 18.8, "b": 5.315, "c": 7.452, "beta": 111.97}, "sites": [["La", "4i", 0.0944, 0, 0.4494], ["La", "4i", 0.1563, 0, 0.9352], ["La", "4i", 0.2947, 0, 0.7144], ["La", "4i", 0.4958, 0, 0.2434], ["Ga", "2a", 0, 0, 0], ["Al", "4i", 0.3241, 0, 0.3028]], "relaxed_in": "r²SCAN", "starting_structure": "a calculated one from the Alexandria database"}, "ground_state": {"method": "r²SCAN", "program": "dft", "energy_above_hull_meV_per_atom": 34, "magnetic_order": "none"}, "notes_on_the_results": {"notes": ["The free electrons' plasma energy is 2.11 eV (2.3 along c, 2.0 perpendicular to the bc plane and 2.0 along b). The plasmon is given for light polarised in the direction in which the crystal conducts best. With the transitions between bands, the lowest plasmon lies at 11.47 eV, where that polarisation's ε₁ rises through zero and ε₂, with the free electrons' part, is 0.46.", "For light polarised in the direction in which the crystal conducts best, the ε₂ of the transitions between bands is already over 1 at 0.3 eV, the lowest energy that is looked at, so no onset is given. A clear window, in which it stays under 1 just above the plasmon, is looked for only where the plasmon lies under 5 eV.", "The absorption of a small sphere of it in water has no strong, clear peak between 0.5 and 5 eV, but rises to 104 μm² per μm³ by 5 eV. The sphere's plasmon needs ε₁ near −3.5 and a small ε₂.", "From 0.3 eV, the lowest energy that is looked at, to 1.31 eV, ε₁ is negative for one polarisation and positive for another. But to count as hyperbolic it has to be larger in size than ε₂ in both, and no such range is 0.05 eV wide. Within that stretch it comes nearest at 0.92 eV, where ε is −9.2 + 49i at 19° from a and 7.5 + 49i along b."]}, "run_times": {"this_property": ["r²SCAN single point with independent-particle optics (11 atoms, 200 k-points, 100-point k-mesh for the optics, 244 bands, k·p interpolation between the k-points): 55 s on 16 vCPUs (AMD EPYC)."]}}